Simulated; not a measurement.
{"formula": "BaNi2Sb2", "space_group": "P2_1/m", "property": "orbital make-up of the electronic states", "method": {"name": "r²SCAN, with Löwdin's projections of the states", "program": "our DFT code", "known_error": "In our tests on 61 crystals, our DFT code and VASP agreed within 0.05 eV on a centre and 1 point on a share nine times in ten, but another choice of orbitals often changes a share by 10 to 60% of itself, and typically moves a centre by 0.1 eV, or by 0.3 for an early metal's d and 0.7 for a metal's p."}, "notes": ["Our DFT code projects the states on free atoms' orbitals, made orthogonal by Löwdin's method, and our own script averages over energy, so counts and shares are approximate.", "A shell's centre is the mean energy of the middle 80% of its filled states, over all its element's atoms, and its marks are the means around their 10% and 90% points. Its count includes its share of the bonds, so a formally empty shell has one too.", "Energies are from the Fermi level, and states are counted down to −12 eV, or −17 for Ba 5p, Sb 5s and Sb 5p. A shell may have gaps between its marks, so its centre is a mean and needn't be a level. Weight in a distant band can pull a mark far out, and the centre too.", "Densities of states are of both spins, and are converged to about 5%, except beside narrow peaks and in dips. Those at the Fermi level are averaged over about 0.1 eV, so beside a steep edge they take in its tail.", "The rest of the states lies in shells that aren't named, such as most elements' outer s, or in no orbital, as between the atoms. Most metals' empty p shells aren't projected on, so their neighbours' counts and shares take in part of that weight.", "The empty d shell of Ba is projected on for the shares, and not for the counts.", "The d shell of Ba is wide enough to take in part of the neighbours' states, so its weight at the Fermi level can be too high.", "These states are calculated without spin–orbit coupling, which would split Ba 5p and Sb 5p."], "structure": {"cell": {"a": 4.605, "b": 4.587, "c": 10.399, "beta": 90.68}, "sites": [["Ba", "2e", 0.2459, 0.25, 0.2434], ["Ni", "2e", 0.2519, 0.25, 0.6173], ["Ni", "2e", 0.7818, 0.25, 0.0006], ["Sb", "2e", 0.2657, 0.25, 0.8802], ["Sb", "2e", 0.7495, 0.25, 0.4996]], "relaxed_in": "r²SCAN", "starting_structure": "a calculated one from the Open Quantum Materials Database"}, "values": {"filled_shells": {"Ba 5p": {"electrons_per_atom": 6.0, "centre_eV": -13.33, "lower_mark_eV": -13.6, "upper_mark_eV": -11.9}, "Ni 3d": {"electrons_per_atom": 9.0, "centre_eV": -1.62, "lower_mark_eV": -3.0, "upper_mark_eV": -0.7}, "Sb 5s": {"electrons_per_atom": 1.7, "centre_eV": -9.63, "lower_mark_eV": -11.5, "upper_mark_eV": -5.6}, "Sb 5p": {"electrons_per_atom": 3.9, "centre_eV": -3.22, "lower_mark_eV": -6.0, "upper_mark_eV": -0.8}}, "states_at_the_fermi_level_per_eV_per_atom": 0.65, "mean_states_per_eV_per_atom_in_ranges_from_the_fermi_level": {"−1.5 to 0 eV": 1.35, "−0.3 to 0 eV": 0.68, "0 to 0.3 eV": 0.6, "0 to 1.5 eV": 0.37}, "shares_at_the_fermi_level_percent": {"Ni 3d": 49, "Sb 5p": 28, "Ba 5d": 14, "Sb 5s": 3, "the rest": 6}, "states_at_the_fermi_level_per_eV_per_atom_of_its_element": {"Ba 5d": 0.45, "Ni 3d": 0.8, "Sb 5s": 0.054, "Sb 5p": 0.45}}, "ground_state": {"method": "r²SCAN", "program": "our DFT code", "energy_above_hull_meV_per_atom": 40, "magnetic_order": "none"}, "notes_on_the_results": {"notes": ["Within 1.5 eV of the Fermi level the density of states, per eV and atom and averaged over about 0.1 eV, is highest (3.08) at −1.40 eV. It stays above half of that from −1.88 to −1.07 eV, which reaches beyond those 1.5 eV. Within 1.5 eV of the Fermi level it is lowest (0.18) at the upper end of that range.", "The remaining notes are on the crystal's structure and ground state.", "The crystal lies 40 meV per atom above another structure of this formula, one built by analogy with a form of BaNi₂As₂, in space group C2/m."]}, "run_times": {"this_property": ["Our DFT code, r²SCAN single point with density of states, 2 runs (10 atoms, 256 k-points, 1,372-point k-mesh for the density of states): 43 to 48 s each on 16 vCPUs (AMD EPYC).", "Of these, the runs added for the analysis of the shells (methods run: r²SCAN) used 13 vCPU-minutes.", "Of these, the runs added for the analysis of the Fermi level (methods run: r²SCAN) used 11 vCPU-minutes.", "A calculation may also rest on runs that weren't added for it."]}}